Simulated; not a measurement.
{"formula": "Cu6Zn3As4S12", "space_group": "R3", "property": "doping limits", "method": {"name": "r²SCAN supercells of the charged native defects, at one k-point, corrected for their size, and set against HSE06's band edges", "program": "VASP 6.6.1, with our DFT code for the band edges and the permittivity, and pydefect 0.10.1 for the correction", "known_error": "Where two crystals' limits differed by 0.75 eV or more, the one with the lower value had reached the higher measured carrier density in 26 of 26 p-type pairs, mostly against three oxides, and 36 of 47 n-type ones, and in wide gaps the limits can be too hopeful by 0.7 eV or more."}, "notes": ["The limits are from vacancies of Cu, Zn, As and S; the vacancy of a whole AsS₃ ion; interstitial Cu, Zn, As and S; the antisites S on Cu, S on Zn, S on As, Cu on S, Zn on S, Zn on Cu, As on Cu, As on Zn, Cu on Zn, Cu on As, Zn on As and As on S. Of the sites of S, only three were calculated. Net charges are in brackets, with any spin. With its electrons paired, each is taken at its usual charges, or, if it has none, at growing charges of both signs, up to one that is too great for it, and beyond 4 only as far as its ions' full charges lead. Unpaired electrons are tried where one of those states has a level for them. A listed state needn't be the defect's stable one anywhere in the gap, and at a high charge may include carriers that the host traps beside it. No molecular ion was calculated as an interstitial. The supercell has 50 atoms, and its images lie 9.9 Å apart. There, at one mean-value k-point, away from Γ, VASP relaxed 117 defect structures with PBEsol, and then, with r²SCAN, each defect's best at each charge that it held. A relaxation stops, often at its first step in the second functional, once it is predicted to gain under 4 meV more in the first or 8 meV in the second, and that gain is counted. One that runs out of steps may have up to 50 meV left. The size correction (after Kumagai and Oba) uses a static permittivity of 12.1 to 12.3 by axis.", "A limit is the Fermi level at which the first of these native defects costs nothing, and says nothing of whether a dopant dissolves or is shallow.", "The remaining notes are on the crystal's structure and ground state.", "r²SCAN puts Cu's and Ag's filled d levels too high, so such a compound's gap is typically 0.6 to 1.1 eV too narrow, and can close."], "caution": "Some of these results are doubtful; see the notes after them.", "values": {"host_band_gap_eV": 1.64, "p_type_limit_above_valence_band_eV": -0.11, "n_type_limit_below_conduction_band_eV": 1.35, "growth_for_these_limits": "the only one that competing phases leave"}, "structure": {"cell": {"a": 13.43, "c": 9.141}, "sites": [["Cu", "9b", 0.037, 0.592, 0], ["Cu", "9b", 0.0526, 0.1674, 0.6776], ["Zn", "9b", 0.1067, 0.3584, 0.9963], ["As", "3a", 0, 0, 0.3121], ["As", "9b", 0.1629, 0.1168, 0.9969], ["S", "9b", 0.0311, 0.5977, 0.7501], ["S", "9b", 0.0453, 0.1694, 0.4274], ["S", "9b", 0.1052, 0.3551, 0.7393], ["S", "9b", 0.1921, 0.1317, 0.7541]], "relaxed_in": "r²SCAN", "starting_structure": "a calculated one from the Materials Cloud three-dimensional crystals database, as copied in the data set Massive Atomic Diversity"}, "ground_state": {"method": "r²SCAN", "program": "our DFT code", "energy_above_hull_meV_per_atom": 32, "magnetic_order": "none"}, "notes_on_the_results": {"notes": ["Aligned by the mean electrostatic potential, HSE06's valence-band top lies 0.55 eV below r²SCAN's, and its conduction-band bottom 0.16 eV above r²SCAN's, whose gap is 0.93 eV with the supercell's settings. The chemical potentials are bounded by the crystal's competing phases, calculated in our DFT code with r²SCAN at 0 K. Any lower form of its own formula is ignored. These energies put the crystal 32 meV per atom above its competing phases of other formulas, so it is taken as level with them, which narrows the chemical potentials' range or fixes them.", "p-type limit: −0.11 eV, counted from the valence-band top into the gap, and so inside the band. Only with the Fermi level there would Zn on Cu (+) cost nothing. By HSE06's edges that is too near the edge to tell whether p-type doping is hindered. This is with chemical potentials, counted from the elements at 0 K, of −0.45 eV for Cu, −1.63 eV for Zn, 0.00 eV for As and −0.34 eV for S, in equilibrium with elemental As, solid As₄S₄ from the Materials Project, solid ZnS from the Materials Project and solid Cu₉As₄S₁₂ (structure by analogy). The limit depends on how stable solid Cu₉As₄S₁₂ really is, for which only a predicted structure was used.", "In that growth, with the Fermi level at the valence-band top, the formation energies, in the order in which the donors would pin it, are 0.11 eV for Zn on Cu (+), 1.57 eV for As on Cu (2+), 2.71 eV for interstitial As (3+), 2.02 eV for interstitial Zn (2+), 1.02 eV for As on Zn (+), 1.08 eV for interstitial Cu (+), 2.34 eV for the S vacancy (2+), 3.97 eV for the AsS₃ vacancy (3+), 2.81 eV for Zn on S (2+), 2.85 eV for interstitial As (2+, spin 1/2), 1.56 eV for S on As (+), 1.94 eV for the S vacancy (+, spin 1/2), 2.22 eV for S on Cu (+), 2.32 eV for Cu on S (+), 2.35 eV for As on Cu (+, spin 1/2), 2.85 eV for interstitial Zn (+, spin 1/2) and 3.61 eV for Zn on S (+, spin 1/2). Where a defect costs more at a greater charge, by these energies it never takes that charge with the Fermi level in the gap. Zn on Cu (+) has 4 S at 2.33 to 2.36 Å, where Cu had 4 S at 2.29 Å.", "n-type limit: 1.35 eV, counted from the conduction-band bottom into the gap. With the Fermi level there, Cu on Zn (−) costs nothing. This is in the same growth. The limit depends on how stable solid Cu₉As₄S₁₂ really is, for which only a predicted structure was used.", "In that growth, with the Fermi level at the conduction-band bottom, the formation energies, in the order in which the acceptors would pin it, are −1.35 eV for Cu on Zn (−), −1.77 eV for the Zn vacancy (2−), −0.85 eV for the Cu vacancy (−), −0.77 eV for Cu on As (2−), −0.36 eV for Zn on As (−), −0.31 eV for Cu on As (−, spin 1/2), −0.18 eV for the As vacancy (2−, spin 1/2), −0.24 eV for the As vacancy (3−), −0.06 eV for As on S (−), 1.70 eV for Cu on S (4−, spin 1/2), 2.00 eV for Zn on S (4−), 1.51 eV for Cu on S (3−), 1.05 eV for the S vacancy (2−), 1.09 eV for interstitial S (2−), 2.36 eV for Cu on S (2−, spin 1/2), 2.49 eV for Zn on S (2−), 2.38 eV for Cu on S (−) and 3.77 eV for Zn on S (−, spin 1/2). Where a defect costs more at a greater charge, by these energies it never takes that charge with the Fermi level in the gap. Cu on Zn (−) has 4 S at 2.30 Å, where Zn had 4 S at 2.32 to 2.37 Å.", "Interstitial As (5+), interstitial As (4+), S on Cu (3+), S on Cu (2+), S on Zn (4+), S on Zn (2+), S on Zn (3+), S on Zn (+), Cu on S (3+), Cu on S (2+), Zn on S (4+), Zn on S (3+), As on Cu (4+), As on Cu (3+), As on Zn (3+) and As on Zn (2+) are left out, since each doesn't hold that charge here, and takes electrons from the valence band or from distant atoms. Whether a defect holds a charge was tested only in PBEsol or r²SCAN, so a state that is left out might be held with the Fermi level between r²SCAN's band edge and HSE06's. The p-type limit lies beyond r²SCAN's own band edge, so such a state could pin the Fermi level sooner. A hole or an electron in a wide orbital that is made of a band's own states is taken to move with that band's edge from r²SCAN to HSE06. The formation energies above include that change, which is 1.11 eV for the S vacancy (2+), 0.55 eV for the S vacancy (+, spin 1/2), 0.55 eV for interstitial Zn (+, spin 1/2), 0.55 eV for Zn on S (+, spin 1/2), 0.55 eV for As on Cu (+, spin 1/2), 0.55 eV for Cu on S (4−, spin 1/2) and 0.55 eV for Zn on S (−, spin 1/2)."]}, "run_times": {"this_property": ["Our DFT code, r²SCAN single point (25 atoms, 3×3×3 k-mesh): 21 s on 4 vCPUs (AMD EPYC).", "Our DFT code, HSE06 single point with band energies (25 atoms, 28 k-points, bands at 2 k-points): 4.5 min on 16 vCPUs (AMD EPYC).", "Our DFT code, r²SCAN single point with band energies (25 atoms, 54 k-points, bands at 4 k-points): 17 s on 16 vCPUs (AMD EPYC).", "Our DFT code, r²SCAN DFPT Γ-point phonons, permittivity and Born charges with their ground state (25 atoms, 4×4×4 k-mesh, further k-points of its own for the field's response): 6.5 min on 16 vCPUs (AMD EPYC).", "pydefect, finite-size charge corrections, 152 runs: 2 to 3 s each on 4 vCPUs, summing to 5.8 min.", "Its runs, timed or not, include those on the perfect crystal, and any on an element, but not those behind its hull of competing phases."]}}